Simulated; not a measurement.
{"formula": "Sr6IrBi2", "space_group": "P-62m", "property": "electric field gradients and quadrupole couplings", "method": {"name": "r²SCAN+rVV10", "program": "dft", "known_error": "These runs use the DFT code's usual PAW data, as the ground state did."}, "notes": ["Spin–orbit coupling is left out, which can move the gradients at and beside Ir and Bi. In our tests it moved some heavy elements' by next to nothing, and Bi's in Bi₂Se₃ by over half.", "The gradients are those of the magnetic state, whose order, uneven filling of the orbitals or slight distortion can give a site a gradient or an asymmetry that the structure's symmetry forbids. Where it makes a site's atoms differ, the largest is given. An NQR line leaves out the hyperfine field of that order, which would split it.", "The remaining notes are on the crystal's structure and ground state.", "r²SCAN+rVV10 can give a metal moments that are too large, or that the real one lacks, and can choose the wrong order."], "caution": "Some of these results are doubtful; see the notes after them.", "structure": {"cell": {"a": 8.756, "c": 4.783}, "sites": [["Sr", "3f", 0.3982, 0, 0], ["Sr", "3g", 0.7609, 0, 0.5], ["Ir", "1a", 0, 0, 0], ["Bi", "2d", "1/3", "2/3", 0.5]], "relaxed_in": "r²SCAN+rVV10", "starting_structure": "a calculated one from the Alexandria database"}, "values": {"sites": {"Sr1": {"Vzz_1e21_V_per_m2": 1.27, "asymmetry": 0.66, "isotope": "87Sr", "quadrupole_coupling_size_MHz": 9.37, "highest_NQR_line_MHz": 1.5}, "Sr2": {"Vzz_1e21_V_per_m2": -3.16, "asymmetry": 0.95, "isotope": "87Sr", "quadrupole_coupling_size_MHz": 23.3, "highest_NQR_line_MHz": 3.59}, "Ir": {"Vzz_1e21_V_per_m2": -1.83, "asymmetry": 0.0, "isotope": "191Ir", "quadrupole_coupling_size_MHz": 36.1, "highest_NQR_line_MHz": 18.0}, "Bi": {"Vzz_1e21_V_per_m2": 0.16, "asymmetry": 0.0, "Vzz_axis": "along c", "isotope": "209Bi", "quadrupole_coupling_size_MHz": 1.68, "highest_NQR_line_MHz": 0.28}}}, "ground_state": {"method": "r²SCAN+rVV10", "program": "dft", "energy_above_hull_meV_per_atom": 66, "magnetic_order": "antiferromagnetic"}, "notes_on_the_results": {"notes": ["The gradients are for atoms at rest. Vzz is the tensor's principal value of largest size. A coupling is the size of eQVzz/h, for the isotope's tabulated quadrupole moment Q (Stone, IAEA, INDC(NDS)-0833, 2021, and for Bi arXiv:2503.19488). A site's number counts its element's sites in the structure's order.", "At Bi, a coarser mesh of k-points changes the gradient by 7%.", "By Löwdin's projections in the DFT code, Bi's p orbital along the axis of Vzz holds 1.33 electrons, and the two across it 1.32 each on average. These counts move charge from anions to cations, so they compare only between sites with like neighbours, and to about 0.03 electron. In our tests an imbalance of under 0.2 electron followed the gradient poorly.", "The gradient at Ir is less sure than the known error says.", "At Sr1, Sr2 and Ir, a coarser mesh of k-points may change the gradient by up to a quarter, or by 0.04 × 10²¹ V/m² where it is small.", "Where the asymmetry is near 1, Vzz's sign and axis say little.", "The remaining notes are on the crystal's structure and ground state.", "The ground state leaves out spin–orbit coupling, which is strong on Ir, and can change or remove the moments, and with them the order and any gap."]}, "run_times": {"this_property": ["r²SCAN+rVV10 single point with electric field gradients (18 atoms, 448 k-points, spin-polarised): 2.7 min on 16 vCPUs (Intel Xeon).", "r²SCAN+rVV10 single point with electric field gradients on a coarser k-mesh as a check (18 atoms, 6×6×6 k-mesh, spin-polarised): 5.3 min on 4 vCPUs (Intel Xeon).", "r²SCAN+rVV10 single point, 2 runs (18 atoms, 6×6×6 k-mesh, spin-polarised): 2.2 to 3.1 min each on 16 vCPUs (Intel Xeon).", "Together these used 2.5 vCPU-hours."]}}